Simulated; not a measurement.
{"defect": "a vacancy of N", "place": "1.2 Å into the amorphous Si₃N₄ from interface 2, Si₃N₄ under SiO₂", "stack": "SiO₂ on Si₃N₄ (model 2)", "series": ["the N vacancy in a stack of SiO₂ on Si₃N₄ (model 2), by its depth at interface 2, Si₃N₄ under SiO₂"], "model": "The clean cell has 264 atoms and is 11.3 × 11.3 Å in the plane. It repeats 14 Å of amorphous Si₃N₄ and 12 Å of amorphous SiO₂, with no vacuum. The two glasses are one small, fully bonded network, of about 2.8 g/cm³ in the nitride and 2.3 in the oxide. 11% of the nitride's atoms are H, which its band edges and permittivity leave out. The cell is one of 48 networks that were annealed by switching bonds under a model of springs, with 17 H atoms on chosen sorts of site. The learned potential PET-MAD relaxed the lowest, and r²SCAN chose among eight for a low energy, a clean gap and a usual density. The cell was aged until 47 anneals and pushes with PET-MAD proposed nothing that r²SCAN put 0.01 eV lower. r²SCAN then relaxed its atoms and its period. A real interface has many local structures, and this is only one.", "method": "Plane-wave PAW DFT in our DFT code, with waves that fade out about a cutoff of 510 eV and end at 561, the one k-point (¼, ¼, ¼) and 0.01 eV of Gaussian smearing. The meta-GGA r²SCAN and the screened hybrid HSE06 each relaxed all the atoms, at a fixed lattice. The learned potential PET-MAD, which knows no charge, relaxed 70 starts near this site and proposed 20 forms. Rough neutral single points, and then the relaxed states' orbitals, suggested which charges could be stable with the Fermi level between about -1.6 and 4.9 eV on HSE06's scale below. No charge past ±4 was tried, nor past ±2 in a cell that differs from the clean one only by an O atom or an added H. r²SCAN relaxed the likeliest forms, and some that were built by rule, with the charge +3, +2, +1, 0, −1, −2 or −3. In each charge that it held, it also relaxed any new form among the lowest two that another learned potential found from those forms and 32 or more distortions. That search had two rounds, whose starts and forms are counted together, repeats included. The second had more and other distortions, and handed up to twice as many forms to r²SCAN. HSE06 relaxed the lowest of them and further starts, with the charge +1, 0 or −1. Each charge's lowest state was then solved again, in every functional, with a free spin and a search for lower electronic states. A charge counts only if it stays at the defect. Its periodic images are removed by this study's own solution of Komsa and Pasquarello's model, with a Gaussian charge and a fitted dipole between layers of calculated permittivity, lined up at the far atoms. As a check, HSE06 relaxed each state again in a cell of twice the area, without that search. A layer's band edges are calculated apart, in the same functional on a k-mesh, and lined up by the potential at its inner atoms. They are the bulk material's, and lack a thin layer's confinement, though a monolayer's are those of the lone sheet. A crystal's have r²SCAN's shift from spin–orbit coupling, which nothing else has, and a glass's lie in the tails of its bands. No energy has vibrations or temperature.", "known_errors": "Against 10 measured levels of dangling bonds at Si and SiC under SiO₂, HSE06 was 0.58 eV off on average (28% of the gap). That failed our check, as it did no better between like cases than predicting no change. On Si its +1/0 levels were on average 0.31 eV too low (28%), and its 0/−1 levels 0.13 eV too high (12%). On SiC those of a C adatom over a second-layer C, which may not be the measured centre, were 2.01 eV too high (62%). Against 46 measured levels of main-group defects in bulk crystals, placed in the middle of such stacks' channels, HSE06 gave a value for 43, and was 0.13 eV off on average (7% of the gap). That missed our marks, but beat predicting no change between like cases. Against 24 measured levels of transition metals placed likewise, HSE06 was 0.18 eV off on average (13% of the gap). That passed our check. Against 9 measured levels in insulators, which are less surely assigned, HSE06 gave a value for 7, and was 0.54 eV off on average (8% of the insulator's calculated gap), mostly too low. That missed our marks, but beat predicting no change between like cases. Against 36 measured valence offsets at insulators, HSE06 was 0.73 eV off on average (36% of their size), mostly too low. That missed our marks, but beat predicting no change between like cases. HSE06's isotropic hyperfine couplings were a median of 22% from 9 measured ones. That missed our marks, but beat predicting no change between like cases. This stack's HSE06 barrier for holes from amorphous Si₃N₄ into amorphous SiO₂, as a mean over its interfaces, is 0.03 eV (1%) over one laboratory's measurement. At the nitride's K centre (a dangling bond on Si with three N behind it), HSE06 had the neutral's spin on that Si, as measured, at 6 of 6 sites, and the measured negative U at 2 of 6 sites (with no value at 1). The mean of its two levels was 1.22 eV too low (27% of the gap). This is no independent check. A 4×4 k-mesh moved r²SCAN's formation energies of seven defects by up to 0.03 eV (about 1%) in a stack on Si that is 12 Å wide, and a Si vacancy's by 0.18 eV (about 5%) in one of 11 Å. The search for forms had one round unless the method says two, and it can miss a lower one, above all in a glass. After one round, a harder search put some charge over 0.1 eV lower in r²SCAN in 18 of 70 random defects, by 0.55 eV on average (19% of those formation energies) and up to 1.3. After two, a third round did so in 8 of 50 others, by 0.47 eV on average (23% of those formation energies) and up to 1.0. A state with fewer than two unpaired electrons had our DFT code's light search for lower electronic states, and its standard one lowered none of 180 such states. In 139 defects, VASP's r²SCAN levels on the same structures differed by 0.02 eV on average (0.8% of the first layer's HSE06 gap).", "notes": ["In HSE06's charge +1 a neighbouring O has moved into the vacant site and left its own, which makes another defect. So a level between such a charge and another joins two different defects."], "conventions": "Edges, levels and orbitals count from each functional's own valence edge of amorphous Si₃N₄, where that layer comes nearest to the defect. A formation energy has the Fermi level there, and exchanges atoms with N₂ molecules. Atoms keep their numbers in the clean stack. The near atoms' places count from the defect's centre, with z across the layers. Each is at its periodic image nearest that, so a bond may cross the cell's edge. An IAO charge is an atom's charge in our DFT code's intrinsic atomic orbitals. A distortion includes any shift of whole layers against each other, which so small a cell can exaggerate.", "the_site_in_the_clean_stack_in_HSE06": {"atoms": [{"atom": "N52", "bonds_angstrom": ["Si 1.695", "Si 1.736", "Si 1.753"], "bond_angles_degrees": [88.3, 110.7, 154.0], "iao_charge": -1.17}], "distances_between_its_neighbours_angstrom": [2.43, 2.84, 3.34]}, "band_edges_eV": {"HSE06": {"amorphous Si₃N₄": {"valence": 0.0, "conduction": 4.44}, "amorphous SiO₂": {"valence": -2.62, "conduction": 4.85}}, "HISS": {"amorphous Si₃N₄": {"valence": 0.0, "conduction": 5.27}, "amorphous SiO₂": {"valence": -2.86, "conduction": 5.69}}, "TASK": {"amorphous Si₃N₄": {"valence": 0.0, "conduction": 4.51}, "amorphous SiO₂": {"valence": -2.59, "conduction": 5.91}}, "r²SCAN": {"amorphous Si₃N₄": {"valence": 0.0, "conduction": 3.55}, "amorphous SiO₂": {"valence": -2.37, "conduction": 3.99}}}, "lowest held charges as the Fermi level rises through the gap of amorphous Si₃N₄": {"HSE06": ["+1", "−1"], "HISS": ["+1", "−1"], "TASK": ["+1", "−1"], "r²SCAN": ["+1", "−1"]}, "charge_transition_levels": [{"charges": "+1/0", "eV": {"HSE06": 2.92, "HISS": 3.45, "TASK": 2.28, "r²SCAN": 2.1}, "against amorphous Si₃N₄": {"in the gap": ["HSE06", "HISS", "TASK", "r²SCAN"]}, "in_HSE06": {"both_charges_can_be_the_lowest": false, "mass_weighted_distortion_angstrom_root_u": 12.8, "note": "The two charges differ in their bonds, so the distortion and any relaxation energy include that rebonding, which may have a barrier.", "from the edges of amorphous Si₃N₄, eV": {"over_valence": 2.92, "under_conduction": 1.52}, "from the edges of amorphous SiO₂, eV": {"over_valence": 5.54, "under_conduction": 1.93}, "at the fixed atoms of charge 0": {"vertical_level_eV": 0.66, "relaxation_energy_eV": 2.26}, "eV in a cell of twice the area": 2.87}}, {"charges": "+1/−1", "eV": {"HSE06": 2.15, "HISS": 2.68, "TASK": 1.66, "r²SCAN": 1.49}, "against amorphous Si₃N₄": {"in the gap": ["HSE06", "HISS", "TASK", "r²SCAN"]}, "in_HSE06": {"both_charges_can_be_the_lowest": true, "mass_weighted_distortion_angstrom_root_u": 13.9, "note": "The two charges differ in their bonds, so the distortion and any relaxation energy include that rebonding, which may have a barrier.", "from the edges of amorphous Si₃N₄, eV": {"over_valence": 2.15, "under_conduction": 2.3}, "from the edges of amorphous SiO₂, eV": {"over_valence": 4.77, "under_conduction": 2.71}, "eV in a cell of twice the area": 2.15}}, {"charges": "0/−1", "eV": {"HSE06": 1.37, "HISS": 1.9, "TASK": 1.04, "r²SCAN": 0.87}, "against amorphous Si₃N₄": {"in the gap": ["HSE06", "HISS", "TASK", "r²SCAN"]}, "in_HSE06": {"both_charges_can_be_the_lowest": false, "mass_weighted_distortion_angstrom_root_u": 8.8, "note": "The two charges differ in their bonds, so the distortion and any relaxation energy include that rebonding, which may have a barrier.", "from the edges of amorphous Si₃N₄, eV": {"over_valence": 1.37, "under_conduction": 3.07}, "from the edges of amorphous SiO₂, eV": {"over_valence": 3.99, "under_conduction": 3.48}, "at the fixed atoms of charge 0": {"vertical_level_eV": 4.03, "relaxation_energy_eV": 2.66}, "at the fixed atoms of charge −1": {"vertical_level_eV": -0.13, "relaxation_energy_eV": 1.51}, "eV in a cell of twice the area": 1.43}}], "U = E(q+1) + E(q−1) − 2E(q), in eV, by q": {"0": {"HSE06": -1.55, "HISS": -1.55, "TASK": -1.25, "r²SCAN": -1.23}}, "charge_states": [{"charge": "+1", "formation_energy_eV": {"HSE06": 1.77, "HISS": 1.63, "r²SCAN": 2.69}, "in_HSE06": {"net_spin_moment_mu_B": 0, "atoms": [{"atom": "Si179", "bonds_angstrom": {"O234": 1.618, "O214": 1.618, "O254": 1.626, "O224": 1.641}, "bond_angles_degrees": [106.5, 106.6, 107.5, 111.9, 112.1, 112.1], "iao_charge": 1.79, "iao_charge_in_the_clean_stack": 1.72}, {"atom": "Si168", "bonds_angstrom": {"N86": 1.688, "N46": 1.705, "N42": 1.72, "N9": 1.873}, "bond_angles_degrees": [93.2, 100.6, 112.0, 113.8, 115.1, 118.7], "iao_charge": 1.5, "iao_charge_in_the_clean_stack": 1.5}, {"atom": "Si132", "bonds_angstrom": {"O240": 1.625, "O224": 1.659, "N80": 1.713, "N86": 1.715}, "bond_angles_degrees": [103.4, 106.6, 106.6, 107.2, 108.1, 123.9], "iao_charge": 1.66, "iao_charge_in_the_clean_stack": 1.6}, {"atom": "Si113", "bonds_angstrom": {"O218": 1.647, "N10": 1.733, "N35": 1.77, "Si127": 2.486}, "bond_angles_degrees": [84.8, 101.2, 105.6, 107.1, 112.4, 143.8], "iao_charge": 1.22, "iao_charge_in_the_clean_stack": 1.67}, {"atom": "O224", "bonds_angstrom": {"Si179": 1.641, "Si132": 1.659}, "bond_angles_degrees": [116.3], "iao_charge": -0.93, "iao_charge_in_the_clean_stack": -0.91}, {"atom": "Si127", "bonds_angstrom": {"N42": 1.786, "N61": 1.823, "N13": 1.837, "Si113": 2.486}, "bond_angles_degrees": [93.0, 93.8, 114.1, 114.6, 118.0, 118.7], "iao_charge": 1.11, "iao_charge_in_the_clean_stack": 1.56}], "distances_across_the_defect_angstrom": {"Si179–Si132": 2.8, "Si168–Si132": 2.86, "Si179–Si168": 4.4}, "new_bonds_angstrom": {"N9–Si168": 1.87, "Si113–Si127": 2.49, "Si132–O224": 1.66, "Si179–O224": 1.64}, "broken_bonds_angstrom": {"Si113–O224": 3.79, "Si127–O224": 3.11}, "largest_move_of_a_host_atom_angstrom": {"within 5 Å": 2.76, "beyond": 0.45}, "included_correction_for_periodic_images_eV": 0.07, "near_atoms_angstrom": {"O224": [0.02, 0.05, -0.31], "Si132": [-0.14, -1.55, 0.09], "Si179": [1.3, 0.44, -1.27], "N86": [-0.95, -1.59, 1.6], "Si168": [-1.32, -0.07, 2.24], "N80": [1.44, -2.15, 0.34], "O240": [-1.16, -2.12, -1.04], "O254": [2.56, 0.73, -0.29], "O214": [1.55, -0.84, -2.23], "N42": [-2.43, 0.83, 1.27], "O234": [0.97, 1.69, -2.24], "H75": [1.77, 0.09, 2.41], "H81": [2.02, -2.16, -0.48], "N46": [-0.02, 0.74, 2.96], "Si127": [-2.82, 1.33, -0.4], "N11": [1.2, 2.79, 1.0], "H87": [-1.63, -2.34, 1.7], "N61": [-3.03, -0.05, -1.57], "Si113": [-1.62, 3.37, -1.16], "N35": [-0.02, 4.02, -1.54], "N9": [-2.51, -0.19, 3.68], "N10": [-2.09, 4.02, 0.38], "N13": [-4.32, 2.25, 0.13], "O218": [-2.52, 3.97, -2.39]}}, "change of HSE06's formation energy in a cell of twice the area, eV": 0.04, "higher_forms_without_the_electronic_search": {"HSE06": [{"eV_higher": 0.16, "net_spin_moment_mu_B": 0, "new_bonds_angstrom": {"N9–Si168": 1.89, "Si132–Si179": 2.38}}], "r²SCAN": [{"eV_higher": 0.14, "net_spin_moment_mu_B": 0, "new_bonds_angstrom": {"N9–Si168": 1.9, "Si132–Si179": 2.39}}, {"eV_higher": 0.8, "net_spin_moment_mu_B": 0, "new_bonds_angstrom": {"Si132–O221": 1.85}}, {"eV_higher": 1.33, "net_spin_moment_mu_B": 0, "new_bonds_angstrom": {"Si132–O214": 1.87, "Si168–Si179": 2.58}}]}}, {"charge": "0", "formation_energy_eV": {"HSE06": 4.69, "HISS": 5.09, "r²SCAN": 4.79}, "in_HSE06": {"net_spin_moment_mu_B": 1, "atoms": [{"atom": "Si179", "bonds_angstrom": {"O214": 1.651, "O234": 1.652, "O254": 1.655, "Si132": 2.363}, "bond_angles_degrees": [88.3, 102.4, 104.8, 106.2, 112.0, 140.2], "iao_charge": 1.33, "iao_charge_in_the_clean_stack": 1.72}, {"atom": "Si168", "bonds_angstrom": {"N86": 1.701, "N46": 1.702, "N42": 1.742}, "bond_angles_degrees": [110.8, 114.2, 116.9], "iao_charge": 1.1, "iao_charge_in_the_clean_stack": 1.5}, {"atom": "Si132", "bonds_angstrom": {"O240": 1.65, "N86": 1.725, "N80": 1.733, "Si179": 2.363}, "bond_angles_degrees": [89.3, 100.7, 103.0, 109.3, 126.6, 130.5], "iao_charge": 1.21, "iao_charge_in_the_clean_stack": 1.6}], "distances_across_the_defect_angstrom": {"Si179–Si132": 2.36, "Si168–Si132": 2.56, "Si179–Si168": 3.52}, "new_bonds_angstrom": {"Si132–Si179": 2.36}, "largest_move_of_a_host_atom_angstrom": {"within 5 Å": 0.48, "beyond": 0.23}, "hirshfeld_spins": {"Si168": 0.47, "Si132": 0.08, "Si179": 0.07}, "hyperfine_couplings_MHz": [{"atom": "Si168", "isotope": "Si-29", "isotropic": -628.1, "principal_values": [-752.8, -565.9, -565.4]}, {"atom": "Si179", "isotope": "Si-29", "isotropic": -132.1, "principal_values": [-146.9, -125.9, -123.6]}, {"atom": "Si132", "isotope": "Si-29", "isotropic": -58.7, "principal_values": [-66.3, -57.1, -52.7]}, {"atom": "N46", "isotope": "N-14", "isotropic": 25.0, "principal_values": [22.0, 22.5, 30.6]}], "localised_orbitals": [{"eV": 1.25, "spin": "up", "filling": 1.0, "share_on_the_near_atoms": 0.91, "largest_shares": {"Si168": 0.41, "Si179": 0.09, "Si132": 0.07, "N46": 0.07}}, {"eV": 3.64, "spin": "down", "filling": 0.0, "share_on_the_near_atoms": 0.88, "largest_shares": {"Si168": 0.4, "Si132": 0.09, "Si179": 0.08}}], "included_correction_for_periodic_images_eV": 0.0, "near_atoms_angstrom": {"Si132": [0.1, -1.44, -0.13], "Si179": [1.23, 0.31, -1.24], "Si168": [-0.83, 0.2, 1.61], "N86": [-0.63, -1.49, 1.43], "O240": [-1.09, -2.03, -1.11], "O254": [2.49, 0.7, -0.24], "N80": [1.63, -2.19, 0.21], "O224": [-1.75, 1.93, -1.07], "O234": [0.91, 1.66, -2.13], "N42": [-2.48, 0.67, 1.3], "H87": [-1.41, -2.13, 1.55], "O214": [1.68, -0.78, -2.4], "N46": [-0.09, 0.84, 3.0], "H75": [2.37, 0.28, 2.09], "Si127": [-2.96, 1.12, -0.31], "H81": [2.3, -2.18, -0.54], "N11": [1.21, 2.82, 1.02]}}, "change of HSE06's formation energy in a cell of twice the area, eV": -0.01, "higher_forms_without_the_electronic_search": {"r²SCAN": [{"eV_higher": 0.32, "net_spin_moment_mu_B": 1}, {"eV_higher": 0.75, "net_spin_moment_mu_B": 1, "new_bonds_angstrom": {"N86–Si171": 1.92, "Si132–Si179": 2.29}, "broken_bonds_angstrom": {"N86–Si132": 3.22}}, {"eV_higher": 1.4, "net_spin_moment_mu_B": 1, "new_bonds_angstrom": {"Si132–O221": 1.89}}]}}, {"charge": "−1", "formation_energy_eV": {"HSE06": 6.07, "HISS": 6.98, "r²SCAN": 5.66}, "in_HSE06": {"net_spin_moment_mu_B": 0, "atoms": [{"atom": "Si179", "bonds_angstrom": {"O214": 1.643, "O254": 1.645, "O234": 1.647, "Si132": 2.304}, "bond_angles_degrees": [94.1, 103.1, 104.7, 108.1, 111.6, 133.8], "iao_charge": 1.36, "iao_charge_in_the_clean_stack": 1.72}, {"atom": "Si168", "bonds_angstrom": {"N86": 1.693, "N42": 1.77, "N46": 1.785, "Si132": 2.29}, "bond_angles_degrees": [103.7, 107.6, 108.5, 109.4, 113.1, 114.1], "iao_charge": 1.1, "iao_charge_in_the_clean_stack": 1.5}, {"atom": "Si132", "bonds_angstrom": {"O240": 1.677, "N80": 1.748, "Si168": 2.29, "Si179": 2.304}, "bond_angles_degrees": [92.9, 102.9, 110.9, 111.9, 114.5, 124.1], "iao_charge": 0.78, "iao_charge_in_the_clean_stack": 1.6}, {"atom": "N86", "bonds_angstrom": {"H87": 1.008, "Si168": 1.693, "Si171": 1.805}, "bond_angles_degrees": [115.9, 120.4, 120.5], "iao_charge": -1.04, "iao_charge_in_the_clean_stack": -1.06}], "distances_across_the_defect_angstrom": {"Si168–Si132": 2.29, "Si179–Si132": 2.3, "Si179–Si168": 4.06}, "new_bonds_angstrom": {"N86–Si171": 1.81, "Si132–Si179": 2.3}, "broken_bonds_angstrom": {"N86–Si132": 3.15}, "largest_move_of_a_host_atom_angstrom": {"within 5 Å": 1.2, "beyond": 0.41}, "included_correction_for_periodic_images_eV": 0.01, "near_atoms_angstrom": {"Si132": [0.08, -0.96, -0.06], "Si179": [1.37, 0.43, -1.37], "Si168": [-1.06, -0.27, 1.8], "O240": [-1.1, -1.75, -0.95], "N80": [1.45, -1.95, 0.38], "O254": [2.65, 0.78, -0.4], "N42": [-2.43, 0.72, 1.26], "O224": [-1.72, 1.98, -1.12], "H81": [2.03, -2.16, -0.43], "N46": [-0.06, 0.7, 2.92], "H75": [1.78, 0.1, 2.47], "O234": [1.04, 1.77, -2.28], "O214": [1.73, -0.74, -2.46], "Si127": [-2.92, 1.19, -0.31], "N11": [1.21, 2.78, 0.98], "N86": [-1.65, -1.72, 2.47], "H87": [-1.46, -2.6, 2.02], "Si171": [-2.09, -1.65, 4.22]}}, "change of HSE06's formation energy in a cell of twice the area, eV": 0.04, "higher_forms_without_the_electronic_search": {"r²SCAN": [{"eV_higher": 1.09, "net_spin_moment_mu_B": 0, "new_bonds_angstrom": {"N86–Si171": 1.79, "Si132–O254": 1.63, "Si159–Si179": 2.4}, "broken_bonds_angstrom": {"N86–Si132": 3.11, "Si159–O254": 3.18}}, {"eV_higher": 1.31, "net_spin_moment_mu_B": 0, "new_bonds_angstrom": {"Si132–Si179": 2.38}}, {"eV_higher": 1.5, "net_spin_moment_mu_B": 0, "new_bonds_angstrom": {"Si132–Si179": 2.34}}, {"eV_higher": 1.55, "net_spin_moment_mu_B": 0}]}}], "to_add_to_HSE06's_formation_energies_eV": {"with N from amorphous Si₃N₄ that is in equilibrium with the element Si": -1.57}, "charges_tried_and_not_held": {"r²SCAN": {"+3": "a hole lay in the stack's own filled states, wholly or in part", "+2": "a hole lay in the stack's own filled states, wholly or in part", "−2": "an electron lay in the stack's own empty states, wholly or in part"}}, "agreement_of_the_functionals": {"formation_energies_of_one_sign": "3 of 3"}, "run_times": ["r²SCAN relaxation in our DFT code (264 atoms): 46 s on 16 vCPUs (AMD EPYC).", "search of the defect's forms with the learned potential PET-MAD, 2 runs (263 atoms): 240 to 481 s each on 16 vCPUs (AMD EPYC, Intel Xeon).", "r²SCAN single point with a search for lower states in our DFT code (264 atoms): 84 s on 16 vCPUs (AMD EPYC).", "r²SCAN rough single points on the proposed forms in our DFT code, 6 runs (263 atoms): 52 to 176 s each on 16 vCPUs (AMD EPYC 9755, Intel Xeon 6975P-C, Intel Xeon Platinum 8488C).", "r²SCAN relaxation in our DFT code, 32 runs (263 to 264 atoms): 10 to 29 s each on one H100.", "relaxations with a learned potential, and not DFT, 6 runs (263 atoms): 7 to 19 s each on one shared H100.", "r²SCAN single point with a search for lower states in our DFT code, 4 runs (263 atoms): 10 to 12 s each on one H100.", "HSE06 relaxation in our DFT code, 2 runs (264 to 528 atoms): 16 to 35 s each on one H200.", "HSE06 single point with a search for lower states in our DFT code, 7 runs (263 to 264 atoms): 28 to 60 s each on one H100.", "HSE06 relaxation in our DFT code, 7 runs (263 to 527 atoms): 15 to 56 s each on one H100.", "HISS single point with a search for lower states in our DFT code, 3 runs (263 atoms): 42 to 44 s each on one H100.", "HISS single point with a search for lower states in our DFT code (264 atoms): 40 s on one H200.", "TASK single point with a search for lower states in our DFT code, 3 runs (263 atoms): 11 to 13 s each on one H100.", "TASK single point with a search for lower states in our DFT code (264 atoms): 91 s on 16 vCPUs (AMD EPYC)."]}